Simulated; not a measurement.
{"formula": "Y2Ge2O7", "space_group": "Fd-3m", "property": "point defect", "of": {"defect": "Y on Ge's site"}, "method": {"name": "HSE06 supercell at one k-point, with the atoms held where r²SCAN left them after a search in PBEsol, and corrected for its size", "program": "VASP 6.6.1, with our DFT code for the band gap and the permittivities, and pydefect 0.10.1 for the correction", "known_error": "This sort of defect wasn't checked systematically, but donors' levels deeper than 0.1 eV were 0.3 eV from measured ones on average, and anion vacancies' 0.5 eV; it binds localised holes less deeply than our study in r²SCAN, by up to 2 eV in the widest gaps."}, "notes": ["Charges from +1 to −1 were calculated, in a supercell of 88 atoms whose images lie 9.9 Å apart. There, at one mean-value k-point, away from Γ, VASP relaxed nine defect structures with PBEsol, and then, with r²SCAN, the best at each charge that the defect held. A relaxation stops, often at its first step in the second functional, once it is predicted to gain under 4 meV more in the first or 8 meV in the second, and that gain is counted. One that runs out of steps may have up to 50 meV left. The size correction (after Kumagai and Oba) uses a static permittivity of 16.7.", "This Y has no valence electron left to give once the defect's charge is −1, so at +1 the further holes are on the host's atoms. Only the nearest neighbours are listed, so longer bonds may be left out.", "The remaining notes are on the crystal's structure and ground state.", "The gap in r²SCAN is typically 20 to 30% too narrow, by our tests."], "caution": "Some of these results are doubtful; see the notes after them.", "values": {"host_band_gap_eV": 5.19, "stable_charges": [1, 0, -1], "further_charges_may_be_stable": true, "transition_levels": [{"charges": "+1/0", "above_valence_band_eV": 0.18, "below_conduction_band_eV": 5.01}, {"charges": "0/-1", "above_valence_band_eV": 0.9, "below_conduction_band_eV": 4.28}]}, "structure": {"origin_choice": 2, "cell": {"a": 9.915}, "sites": [["Y", "16c", 0, 0, 0], ["Ge", "16d", 0.5, 0.5, 0.5], ["O", "8a", 0.125, 0.125, 0.125], ["O", "48f", 0.4236, 0.125, 0.125]], "relaxed_in": "r²SCAN", "starting_structure": "a calculated one from the Materials Project"}, "ground_state": {"method": "r²SCAN", "program": "our DFT code", "energy_above_hull_meV_per_atom": 0, "magnetic_order": "none"}, "notes_on_the_results": {"notes": ["VASP then ran HSE06 on three of the defect's structures and on the perfect cell, with the atoms held. Those are the states that were stable in r²SCAN or might become so, and the hybrid hasn't tested any other charge. The valence-band top is the perfect cell's highest level, moved by r²SCAN's step from its k-point to the true top, and the gap of 5.2 eV is HSE06's by our DFT code.", "As the Fermi level rises through the gap, the defect's charge goes from +1 to 0, then −1. (+1/0) lies 0.18 eV above the valence-band top and 5.01 eV below the conduction-band bottom. (0/−1) lies 0.90 eV above the valence-band top and 4.28 eV below the conduction-band bottom.", "Counting from the valence-band top, the study from r²SCAN's energies, in the same gap, has (0/−1) at 1.28 eV. That study's energy at a charge of 0 isn't plain r²SCAN's, whose self-interaction tends to spread a carrier. The trapped hole's energy is taken from its orbital, as calculated in the same structure without that carrier.", "At a charge of −1, it has 6 O at 2.15 Å, where Ge had 6 O at 1.91 Å. At a charge of 0, with one unpaired electron and 78% of the atoms' spin on two O, it has 6 O at 2.14 to 2.22 Å, where Ge had 6 O at 1.91 Å. At a charge of +1, it has 6 O at 2.07 to 2.20 Å, where Ge had 6 O at 1.91 Å, and lies 0.3 Å off the site, and two O have formed a bond of 1.56 Å.", "At a charge of +1, HSE06 leaves a force of 1.0 eV/Å, net of any in the perfect cell, on an atom, so that state might gain up to some tenths of an eV by relaxing. With self-interaction taken out, the study in r²SCAN traps a hole 1.28 eV from the valence-band top, at a charge of 0. Methods can differ by half an eV or more on such a carrier, even on one structure.", "No starting structure put a second hole into the first one's distortion, so a state with two may lie lower than any here, which would deepen its level or add one.", "In the study in r²SCAN, the last hole at a charge of +1 is bound hardly more deeply, if at all, than one that traps itself in the perfect crystal, which gains 0.53 eV with its self-interaction avoided. So it may belong or pass to the host, and that charge may not be stable. HSE06 often makes so wide a gap too narrow, by a few tenths of an eV or, in the widest, by over 2 eV, so levels may lie further from one edge or both than is given, and one just inside the true gap may be missed."]}, "run_times": {"this_property": ["Our DFT code, r²SCAN single point (22 atoms, 4×4×4 k-mesh): 6 s on 4 vCPUs (Intel Xeon 6975P-C).", "Our DFT code, HSE06 single point with band energies, 2 runs (22 atoms, 3×3×3 k-mesh, bands at 1 k-point): 18 to 24 s each on 16 vCPUs (AMD EPYC).", "Our DFT code, r²SCAN single point with band energies (22 atoms, 4×4×4 k-mesh, bands at 4 k-points): 7 s on 4 vCPUs (Intel Xeon 6975P-C).", "Our DFT code, r²SCAN DFPT Γ-point phonons, permittivity and Born charges with their ground state (22 atoms, 4×4×4 k-mesh, further k-points of its own for the field's response): 7.3 min on 4 vCPUs (AMD EPYC 7R43).", "pydefect, finite-size charge corrections, 17 runs: 2 to 4 s each on 4 vCPUs, summing to 49 s.", "Its runs, timed or not, include those on the perfect crystal, and the semilocal search for the defect's structures."]}}